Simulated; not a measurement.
{"formula": "Tl3TaSe4", "space_group": "I-43m", "property": "orbital make-up of the electronic states", "method": {"name": "r²SCAN+rVV10, with Löwdin's projections of the states", "program": "our DFT code", "known_error": "In our tests on 61 crystals, our DFT code and VASP agreed within 0.05 eV on a centre and 1 point on a share nine times in ten, but another choice of orbitals often changes a share by 10 to 60% of itself, and typically moves a centre by 0.1 eV, or by 0.3 for an early metal's d and 0.7 for a metal's p."}, "notes": ["Our DFT code projects the states on free atoms' orbitals, made orthogonal by Löwdin's method, and our own script averages over energy, so counts and shares are approximate.", "A shell's centre is the mean energy of the middle 80% of its filled states, over all its element's atoms, and its marks are the means around their 10% and 90% points. Its count includes its share of the bonds, so a formally empty shell has one too.", "Energies are from the valence-band top, and states are counted down to −17 eV. A shell may have gaps between its marks, so its centre is a mean and needn't be a level. Weight in a distant band can pull a mark far out, and the centre too.", "The shares of the highest filled and the lowest empty state are means over any states that are degenerate with them. Those within 0.3 eV can differ, since a flatter band nearby can outweigh that state.", "The rest of the states lies in shells that aren't named, such as most elements' outer s, or in no orbital, as between the atoms. Most metals' empty p shells aren't projected on, so their neighbours' counts and shares take in part of that weight.", "These states are calculated without spin–orbit coupling, which would split Se 4p, Ta 5d and Tl 6p.", "The remaining notes are on the crystal's structure and ground state.", "The gap in r²SCAN+rVV10 is typically 20 to 30% too narrow, by our tests.", "With spin–orbit coupling a gap in r²SCAN+rVV10 is usually too narrow, so it needn't be nearer the real one than the gap without."], "structure": {"cell": {"a": 7.873}, "sites": [["Tl", "6b", 0, 0.5, 0.5], ["Ta", "2a", 0, 0, 0], ["Se", "8c", 0.176, 0.176, 0.176]], "relaxed_in": "r²SCAN+rVV10", "starting_structure": "a calculated one from the Materials Project"}, "values": {"filled_shells": {"Tl 6s": {"electrons_per_atom": 1.9, "centre_eV": -3.94, "lower_mark_eV": -5.4, "upper_mark_eV": -0.5}, "Tl 6p": {"electrons_per_atom": 1.0, "centre_eV": null, "lower_mark_eV": null, "upper_mark_eV": -0.9}, "Ta 5d": {"electrons_per_atom": 3.7, "centre_eV": null, "lower_mark_eV": null, "upper_mark_eV": -0.5}, "Se 4p": {"electrons_per_atom": 4.4, "centre_eV": -1.62, "lower_mark_eV": -3.7, "upper_mark_eV": -0.4}}, "shares_within_0.3_eV_of_the_valence_band_top_percent": {"Se 4p": 71, "Tl 6s": 16, "Ta 5d": 8, "Tl 6p": 2, "the rest": 2}, "shares_within_0.3_eV_of_the_conduction_band_bottom_percent": {"Tl 6p": 46, "Ta 5d": 31, "Se 4p": 15, "the rest": 8}, "shares_of_the_highest_filled_state_percent": {"Se 4p": 76, "Tl 6s": 17, "Ta 5d": 3, "Tl 6p": 1, "the rest": 3}, "shares_of_the_lowest_empty_state_percent": {"Tl 6p": 46, "Ta 5d": 28, "Se 4p": 17, "the rest": 9}}, "ground_state": {"method": "r²SCAN+rVV10", "program": "our DFT code", "energy_above_hull_meV_per_atom": 0, "magnetic_order": "none"}, "notes_on_the_results": {"notes": ["Part of Tl 6p lies far down, among the s bands, which pull its lower mark down to −12.0 eV, and can pull its centre too, which comes out at −3.63 eV, so neither is given as a value.", "Part of Ta 5d lies far down, among the s bands, which pull its lower mark down to −7.8 eV, and can pull its centre too, which comes out at −2.10 eV, so neither is given as a value."]}, "run_times": {"this_property": ["Our DFT code, r²SCAN+rVV10 single point with density of states (8 atoms, 5×5×5 k-mesh, 10×10×10 k-mesh for the density of states): 15 s on 16 vCPUs (AMD EPYC)."]}}